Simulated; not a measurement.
{"formula": "Cd3BeTe4", "space_group": "I-42m", "property": "point defect", "of": {"defect": "Ni on Cd's site", "site": ["Cd", "2a", 0, 0, 0]}, "method": {"name": "r²SCAN+rVV10 supercell at one k-point, searched from several starting structures in PBEsol, corrected for its size, and set against HSE06's band edges", "program": "VASP 6.6.1, with our DFT code for the band edges and the permittivity, and pydefect 0.10.1 for the correction", "known_error": "Twenty-nine levels of Ti to Cu, nearly all in tetrahedral semiconductors, were 0.2 eV from measured ones on average, but both in gaps of over 3.5 eV were 0.8 too high; formation energies were 0.5 eV off for Schottky and Frenkel pairs, nearly all in halides, and a like calculation of neutral oxygen vacancies was 0.8 eV off."}, "notes": ["Charges from +2 to −2 were calculated, in a supercell of 48 atoms whose images lie 11.8 Å apart. There, at one mean-value k-point, away from Γ, VASP relaxed 24 defect structures with PBEsol, and then, with r²SCAN+rVV10, the best at each charge that the defect held. A relaxation stops, often at its first step in the second functional, once it is predicted to gain under 4 meV more in the first or 8 meV in the second, and that gain is counted. One that runs out of steps may have up to 50 meV left. The size correction (after Kumagai and Oba) uses a static permittivity of 10.1 to 10.4 by axis. Of two sites it is on the one that is lowest at a charge of 0, by 0.00 eV in PBEsol. Its other charges were started only there, and on another site its levels may differ.", "Where Ni has a partly filled d or f shell, its levels are less sure, since r²SCAN misplaces such a shell.", "The remaining notes are on the crystal's structure and ground state.", "The gap in r²SCAN+rVV10 is typically 20 to 30% too narrow, by our tests.", "With spin–orbit coupling a gap in r²SCAN+rVV10 is usually too narrow, so it needn't be nearer the real one than the gap without."], "caution": "Some of these results are doubtful; see the notes after them.", "values": {"host_band_gap_eV": 2.07, "stable_charges": [0, -1], "transition_levels": [{"charges": "0/-1", "above_valence_band_eV": 1.17, "below_conduction_band_eV": 0.9}], "formation_energy_with_fermi_level_at_valence_band_top_eV": {"+2": 1.74, "+1": 1.06, "0": 0.9, "-1": 2.07, "-2": 4.49}, "formation_energy_with_fermi_level_in_mid_gap_eV": 0.9, "growth_for_these_energies": {"favours_the_defect": "most", "chemical_potentials_from_elements_at_0_K_eV": {"Ni": -0.24, "Cd": -0.79}, "in_equilibrium_with": ["the phases into which the crystal would decompose, in its place", "solid BeTe from the Materials Project", "solid CdTe from the Materials Project", "solid NiBe from the Materials Project", "solid NiTe₂ from the Materials Project"]}, "unpaired_electrons": {"0": 2, "-1": 1}, "capture_of_a_carrier": {"charge_before": -1, "captures": "hole", "zero_phonon_line_eV": 1.17, "relaxation_energy_eV": 0.17, "mean_phonon_energy_meV": 24, "huang_rhys_factor": 7.2, "classical_barrier_to_nonradiative_capture_eV": 1.41, "emission_peak_if_radiative_eV": 0.99, "emission_width_at_300_K_eV": 0.23}}, "structure": {"cell": {"a": 6.305, "c": 12.496}, "sites": [["Cd", "2a", 0, 0, 0], ["Cd", "4d", 0, 0.5, 0.25], ["Be", "2b", 0, 0, 0.5], ["Te", "8i", 0.2248, 0.2248, 0.3857]], "relaxed_in": "r²SCAN+rVV10", "starting_structure": "a calculated one from the Alexandria database"}, "ground_state": {"method": "r²SCAN+rVV10", "program": "our DFT code", "energy_above_hull_meV_per_atom": 15, "magnetic_order": "none"}, "notes_on_the_results": {"notes": ["Aligned by the mean electrostatic potential, HSE06's valence-band top lies 0.23 eV below r²SCAN+rVV10's, and its conduction-band bottom 0.16 eV above r²SCAN+rVV10's, whose gap is 1.67 eV with the supercell's settings. These values leave out spin–orbit coupling, which narrows the ground state's gap by 0.27 eV. Unless it is said below, a deep level stays put while those edges move, so its depth changes by that edge's shift.", "No positive state was found to be stable in the gap (though the crossing (+1/0) lies only 0.16 eV inside the valence band).", "At a charge of 0, with two unpaired electrons and 77% of the atoms' spin on one Ni, it has 4 Te at 2.59 to 2.65 Å, where Cd had 4 Te at 2.84 Å. At a charge of −1, with one unpaired electron and 90% of the atoms' spin on one Ni, it has 4 Te at 2.60 Å, where Cd had 4 Te at 2.84 Å.", "These energies put the crystal 15 meV per atom above its competing phases of other formulas, which is within the functional's error, so it is taken as level with them, which narrows the chemical potentials' range or fixes them.", "At a charge of −1 the defect can capture a hole from the valence-band top, which frees 1.17 eV. The atoms then move, by 2.8 amu^½ Å in mass-weighted distance, and give 0.17 eV to phonons, so the emission peaks at 0.99 eV. Of that relaxation, 0.06 eV is the correction for the cell's size, mostly for the ions' polarisation beyond it. The motion and its forces are only those within the cell. By the forces that set off that motion, the phonons' mean energy is 24 meV, and so the Huang–Rhys factor is 7.2. That makes the band 0.15 eV wide at half its height in the cold, and 0.23 eV at 300 K. The two states' parabolas cross 1.4 eV up, which is the classical barrier to capture without light. Any error in HSE06's gap passes into these energies. Stiff modes rule the phonons' mean energy, so the Huang–Rhys factor is a lower bound. This isn't the light of a transition within Ni's own d or f shells, which wasn't calculated. In our tests in GaN, this method's emission peaks were 0.15 to 0.9 eV too low.", "At a charge of +2 and +1, where it isn't stable, the last carriers may be the band's own, which only so small a cell holds near the defect. An electron that might trap itself beside it wasn't sought. Only the nearest neighbours are listed, so longer bonds may be left out."]}, "run_times": {"this_property": ["Our DFT code, r²SCAN single point, 2 runs (8 atoms): 8 s (36 k-points) and 11 s (147 k-points) on 4 vCPUs (AMD EPYC).", "Our DFT code, r²SCAN single point with band energies, 2 runs (8 atoms, 36 k-points): 7 s (bands at 3 k-points) and 16 s (bands at 39 k-points) on 4 vCPUs (AMD EPYC).", "Our DFT code, HSE06 single point with band energies (8 atoms, 75 k-points, bands at 2 k-points): 69 s on 16 vCPUs (AMD EPYC).", "Our DFT code, r²SCAN single point with band energies (8 atoms, 75 k-points, bands at 4 k-points): 9 s on 4 vCPUs (AMD EPYC).", "Our DFT code, r²SCAN DFPT Γ-point phonons, permittivity and Born charges with their ground state (8 atoms, 75 k-points, 6×6×6 k-mesh for the density and further k-points of its own for the field's response): 51 s on 16 vCPUs (AMD EPYC).", "pydefect, finite-size charge corrections, 25 runs: 2 to 3 s each on 4 vCPUs (AMD EPYC), summing to 52 s.", "Its runs, timed or not, include those on the perfect crystal, and any on an element, but not those behind its hull of competing phases."]}}